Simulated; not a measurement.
{"formula": "Ba2BiSbO6", "space_group": "C2/m", "property": "surface energy and band edges", "of": {"face": "(3 1 -1)", "termination": "O, with O at 0.22 Å and O at 1.28 Å beneath it as cut"}, "method": {"name": "r²SCAN on a slab, with HSE06 for the band edges that are marked so", "program": "dft", "known_error": "In our tests on ten faces, ionisation energies were on average 0.4 eV off in HSE06 and 0.8 in r²SCAN, and up to 1.1 and 1.7 too low (MgO), and seven faces' affinities 0.3 and 0.4 eV off on average, and up to 0.9 and 1.2; the surface energy is untested."}, "notes": ["The cut parts a slightly buckled plane of atoms, and a face that ends in the whole plane can have very different values.", "The cut breaks 19.2 Ba–O (2.86 to 3.25 Å), 3.8 Bi–O (2.32 Å) and 3.8 Sb–O (2.00 Å) bonds per nm², besides 3.8 Ba–O (3.37 Å) contacts, for the two new faces together.", "The slab is bare and stoichiometric. A learned potential (PET-OMat) chose its cut and starting positions, from which r²SCAN relaxed it, with its middle held. A reconstruction may have been missed.", "The remaining notes are on the crystal's structure and ground state.", "With spin–orbit coupling a gap in r²SCAN is usually too narrow, so it needn't be nearer the real one than the gap without."], "caution": "Some of these results are doubtful; see the notes after them.", "values": {"surface_energy_J_per_m2": 0.72, "ionisation_energy_eV": 5.14, "electron_affinity_eV": 2.86, "ionisation_energy_hse06_eV": 5.49, "electron_affinity_hse06_eV": 2.68, "gap_at_face_eV": 2.28, "tensile_surface_stress_averaged_over_directions_N_per_m": 0.3, "outer_atoms_move_out_from_slab_middle_A": {"O": -0.44}}, "structure": {"cell": {"a": 10.465, "b": 6.041, "c": 6.094, "beta": 125.32}, "sites": [["Ba", "4i", 0.2489, 0, 0.7459], ["Bi", "2a", 0, 0, 0], ["Sb", "2d", 0, 0.5, 0.5], ["O", "4i", 0.2692, 0, 0.2141], ["O", "8j", 0.0294, 0.2666, 0.2999]], "relaxed_in": "r²SCAN", "starting_structure": "a measured one from the Crystallography Open Database", "slab": {"atoms": 60, "thickness_A": 18.1, "surface_cell": {"a": 6.06, "b": 8.58, "gamma": 90.5}}}, "ground_state": {"method": "r²SCAN", "program": "dft", "energy_above_hull_meV_per_atom": 0, "magnetic_order": "none"}, "notes_on_the_results": {"notes": ["The surface stress isn't converged with thickness: a thinner slab gives 0.6 N/m.", "The values leave out spin–orbit coupling, which takes the crystal's gap from 2.28 to 2.02 eV, and can move both band edges.", "The remaining notes are on the crystal's structure and ground state.", "Without spin–orbit coupling, a wide gap in r²SCAN of an oxide of Bi is typically within about 10% of the measured edge of absorption."]}, "run_times": {"this_property": ["The learned potential PET-OMat, first guess at the structure, which DFT may not use (10 atoms): 10 s on 4 vCPUs (AMD EPYC).", "The learned potential PET-OMat, screening and relaxations of candidate slabs, 3 runs (at most 128 atoms): from 2.0 min (1 face) to 7.0 min (12 faces) on 16 vCPUs (AMD EPYC), summing to 11 min.", "r²SCAN relaxation in a fixed cell, 6 runs (6 k-points, cell with vacuum): from 23 s (40 atoms, 8 steps) to 84 s (100 atoms, 9 steps) on 16 vCPUs (AMD EPYC), summing to 5.1 min.", "r²SCAN single point, 8 runs (cell with vacuum): from 19 s (40 atoms, 12 k-points) to 67 s (100 atoms, 8 k-points) on 16 vCPUs (AMD EPYC), summing to 4.5 min.", "r²SCAN single point, 4 runs: from 10 s (10 atoms, 96 k-points) to 27 s (40 atoms, 4 k-points, cell with vacuum) on 4 vCPUs (AMD EPYC), summing to 64 s.", "r²SCAN single point with band energies, 3 runs (cell with vacuum): from 65 s (60 atoms, 12 k-points, bands at 20 k-points) to 2.5 min (100 atoms, 8 k-points, bands at 17 k-points) on 16 vCPUs (AMD EPYC), summing to 5.9 min.", "r²SCAN single point with band energies, 2 runs (10 atoms, bands at 1 k-point): 6 s (48 k-points) and 8 s (4×4×4 k-mesh) on 4 vCPUs (AMD EPYC).", "HSE06 single point with band energies (10 atoms, 4×4×4 k-mesh, bands at 3 k-points): 22 s on 16 vCPUs (AMD EPYC).", "HSE06 single point, 3 runs (4 k-points, cell with vacuum): from 12 min (40 atoms) to 1.8 h (60 atoms) on 16 vCPUs (AMD EPYC), summing to 3.5 h.", "Together these used 63 vCPU-hours.", "These runs were for 3 cuts of its faces together."]}}